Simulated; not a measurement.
{"formula": "Mg3Cd", "space_group": "P6_3/mmc", "property": "formation and cohesive energy", "units": {"formation energy": "eV per atom", "cohesive energy": "eV per atom"}, "notes": ["These energies are for 0 K, without zero-point motion, and without spin–orbit coupling unless their method names it.", "The starting structure is a calculated one from the Materials Project, with 8 atoms in the primitive cell.", "A method without structure_from relaxed the crystal itself. Its time sums all of its runs on this crystal, with any search of magnetic orders. A method with structure_from starts from that ground state, whose runs its time leaves out, and so does one with relaxed_again_from, which then relaxes the crystal by its own method. Runs on elements and free atoms, which many crystals share, are mostly left out too. Machines differ, so like runs' times can differ severalfold. K-points are counted before symmetry."], "calculated": {"the local density approximation": [{"method": "LDA", "program": "our DFT code", "notes": ["Its PAW files were made for PBE, and in tests two programs' LDA formation energies typically differed by 0.01 eV per atom, and by 0.02 in oxides."], "values": {"formation energy": -0.094}, "vCPU_hours": 0.043, "longest_run": "Our DFT code, LDA relaxation (8 atoms, 288 k-points, 5 steps): 9 s on 4 vCPUs (AMD EPYC)"}], "GGAs": [{"method": "AM05", "program": "VASP 6.6.1", "values": {"formation energy": -0.077}}, {"method": "BLYP", "program": "our DFT code", "values": {"formation energy": -0.076}, "vCPU_hours": 0.056, "longest_run": "Our DFT code, BLYP relaxation (8 atoms, 288 k-points, 5 steps): 12 s on 4 vCPUs (AMD EPYC)"}, {"method": "PBE", "program": "our DFT code", "values": {"formation energy": -0.074}, "vCPU_hours": 0.054, "longest_run": "Our DFT code, PBE relaxation (8 atoms, 288 k-points, 5 steps): 12 s on 4 vCPUs (AMD EPYC)"}, {"method": "PBEsol", "program": "our DFT code", "values": {"formation energy": -0.081}, "vCPU_hours": 0.046, "longest_run": "Our DFT code, PBEsol single point with band energies (8 atoms, 392 k-points, bands at 136 k-points): 10 s on 4 vCPUs (AMD EPYC)"}, {"method": "revPBE", "program": "our DFT code", "values": {"formation energy": -0.068}, "vCPU_hours": 0.058, "longest_run": "Our DFT code, revPBE single point with band energies (8 atoms, 288 k-points, bands at 116 k-points): 15 s on 4 vCPUs (AMD EPYC)"}, {"method": "RPBE", "program": "our DFT code", "values": {"formation energy": -0.066}, "vCPU_hours": 0.053, "longest_run": "Our DFT code, RPBE relaxation (8 atoms, 288 k-points, 5 steps): 13 s on 4 vCPUs (AMD EPYC)"}], "GGAs with dispersion forces": [{"method": "BEEF-vdW", "program": "VASP 6.6.1", "values": {"formation energy": -0.061}}, {"method": "optB86b-vdW", "program": "VASP 6.6.1", "values": {"formation energy": -0.076}}, {"method": "optB88-vdW", "program": "VASP 6.6.1", "values": {"formation energy": -0.082}}, {"method": "PBE+D3", "program": "our DFT code", "values": {"formation energy": -0.083}, "vCPU_hours": 0.054, "longest_run": "Our DFT code, PBE+D3 relaxation (8 atoms, 288 k-points, 6 steps): 12 s on 4 vCPUs (AMD EPYC)"}, {"method": "rev-vdW-DF2", "program": "VASP 6.6.1", "values": {"formation energy": -0.079}}, {"method": "revPBE+D3", "program": "our DFT code", "values": {"formation energy": -0.085}, "vCPU_hours": 0.059, "longest_run": "Our DFT code, revPBE+D3 relaxation (8 atoms, 288 k-points, 6 steps): 13 s on 4 vCPUs (AMD EPYC)"}, {"method": "rVV10", "program": "VASP 6.6.1", "values": {"formation energy": -0.07}}, {"method": "vdW-DF-cx", "program": "VASP 6.6.1", "values": {"formation energy": -0.075}}, {"method": "vdW-DF2", "program": "VASP 6.6.1", "values": {"formation energy": -0.047}}, {"method": "vdW-DF3-opt2", "program": "VASP 6.6.1", "values": {"formation energy": -0.079}}], "meta-GGAs": [{"method": "LAK", "program": "VASP 6.6.1", "values": {"formation energy": -0.039}}, {"method": "MS2", "program": "VASP 6.6.1", "values": {"formation energy": -0.076}}, {"method": "OFR2", "program": "VASP 6.6.1", "notes": ["In our tests this functional took one or more elements, which it isn't run on, to energies that seem too low by over 0.1 eV per atom. A compound could do the same."], "values": {"formation energy": -0.068}}, {"method": "revTPSS", "program": "VASP 6.6.1", "notes": ["In our tests this functional took one or more elements, which it isn't run on, to energies that seem too low by over 0.1 eV per atom. A compound could do the same."], "values": {"formation energy": -0.071}}, {"method": "r²SCAN", "program": "our DFT code", "values": {"formation energy": -0.077, "cohesive energy": 1.63}, "vCPU_hours": 0.061, "longest_run": "Our DFT code, r²SCAN single point with band energies (8 atoms, 392 k-points, bands at 136 k-points): 13 s on 4 vCPUs (AMD EPYC)"}, {"method": "r²SCAN", "program": "VASP 6.6.1", "values": {"formation energy": -0.084, "cohesive energy": 1.64}}, {"method": "r²SCAN+D3", "program": "our DFT code", "values": {"formation energy": -0.081}, "vCPU_hours": 0.068, "longest_run": "Our DFT code, r²SCAN+D3 single point with band energies (8 atoms, 392 k-points, bands at 136 k-points): 17 s on 4 vCPUs (AMD EPYC)"}, {"method": "r²SCAN+D4", "program": "our DFT code", "values": {"formation energy": -0.071}, "vCPU_hours": 0.064, "longest_run": "Our DFT code, r²SCAN+D4 single point with band energies (8 atoms, 392 k-points, bands at 136 k-points): 14 s on 4 vCPUs (AMD EPYC)"}, {"method": "r²SCAN+rVV10", "program": "our DFT code", "values": {"formation energy": -0.071, "cohesive energy": 1.77}, "vCPU_hours": 0.14, "longest_run": "Our DFT code, r²SCAN+rVV10 single point with band energies (8 atoms, 392 k-points, bands at 136 k-points): 14 s on 16 vCPUs (AMD EPYC)"}, {"method": "SCAN", "program": "VASP 6.6.1", "values": {"formation energy": -0.131}}], "hybrid functionals": [{"method": "B3LYP", "program": "our DFT code", "values": {"formation energy": -0.086}, "vCPU_hours": 0.59, "longest_run": "Our DFT code, B3LYP relaxation (8 atoms, 80 k-points, 4 steps): 2.0 min on 16 vCPUs (Intel Xeon)"}, {"method": "HSE06", "program": "our DFT code", "values": {"formation energy": -0.071}, "vCPU_hours": 0.84, "longest_run": "Our DFT code, HSE06 relaxation (8 atoms, 80 k-points, 6 steps): 2.9 min on 16 vCPUs (Intel Xeon)"}, {"method": "HSE06+D3", "program": "our DFT code", "values": {"formation energy": -0.081}, "vCPU_hours": 0.54, "longest_run": "Our DFT code, HSE06+D3 relaxation (8 atoms, 80 k-points, 5 steps): 1.7 min on 16 vCPUs (Intel Xeon)"}, {"method": "HSEsol", "program": "our DFT code", "values": {"formation energy": -0.077}, "vCPU_hours": 0.83, "longest_run": "Our DFT code, HSEsol relaxation (8 atoms, 80 k-points, 6 steps): 2.9 min on 16 vCPUs (Intel Xeon)"}, {"method": "PBE0", "program": "our DFT code", "values": {"formation energy": -0.073}, "vCPU_hours": 0.29, "longest_run": "Our DFT code, PBE0 relaxation (8 atoms, 80 k-points, 4 steps): 51 s on 16 vCPUs (AMD EPYC)"}, {"method": "r²SCAN0", "program": "our DFT code", "values": {"formation energy": -0.085}, "vCPU_hours": 0.42, "longest_run": "Our DFT code, r²SCAN0 relaxation (8 atoms, 80 k-points, 4 steps): 80 s on 16 vCPUs (Intel Xeon)"}, {"method": "r²SCANh", "program": "our DFT code", "values": {"formation energy": -0.081}, "vCPU_hours": 0.45, "longest_run": "Our DFT code, r²SCANh relaxation (8 atoms, 80 k-points, 3 steps): 87 s on 16 vCPUs (Intel Xeon)"}]}}